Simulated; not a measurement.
{"formula": "BaCO3", "space_group": "Pnma", "property": "relaxed structure and ground state", "method": {"name": "PBEsol", "program": "dft", "in_general": "The crystal is relaxed with density functional theory in a plane-wave PAW code, using PBEsol, a GGA functional, with spin. DFT starts from a learned potential's guess (PET-MAD or PET-OMat) where that lies near the starting structure, and from the starting structure too where the guess goes far. A few collinear magnetic orders are tried wherever a moment survives, and the relaxation keeps the starting symmetry unless such an order lowers it. All this is at 0 K, for perfectly ordered crystals, without zero-point energy, spin–orbit coupling, a Hubbard U or long-range dispersion forces."}, "values": {"volume_Å3_per_atom": 14.91, "density_g_per_cm3": 4.4, "formation_energy_eV_per_atom": -2.359, "band_gap_eV": 4.42, "least_direct_gap_eV": 4.42, "magnetic_order": "none"}, "structure": {"cell": {"a": 6.363, "b": 5.286, "c": 8.865}, "sites": [["Ba", "4c", 0.246, 0.25, 0.0838], ["C", "4c", 0.0818, 0.25, 0.744], ["O", "4c", 0.0891, 0.25, 0.5982], ["O", "8d", 0.0822, 0.0381, 0.817]], "relaxed_in": "PBEsol", "starting_structure": "a measured one from the Crystallography Open Database", "before_relaxation": {"space_group": "Pnma", "cell": {"a": 6.434, "b": 5.315, "c": 8.904}, "sites": [["Ba", "4c", 0.2456, 0.25, 0.0836], ["C", "4c", 0.0783, 0.25, 0.7444], ["O", "4c", 0.0894, 0.25, 0.5989], ["O", "8d", 0.082, 0.0399, 0.8168]]}}, "measured": ["Measured at an unlisted temperature: a = 6.434 Å, b = 5.315 Å and c = 8.904 Å (Antao and Hassan, The Canadian Mineralogist, 2009; COD 9013804). The relaxed volume is 2.1% smaller. In the measured cell, the relaxed fractional coordinates put every atom within 0.03 Å of its measured place."], "notes_on_the_results": {"notes": ["Relaxed BaCO₃: space group Pnma, 20 atoms in the primitive cell, 14.91 Å³ per atom, 4.40 g/cm³", "Neighbours: Ba has 9 O at 2.71 to 2.85 Å. C has 3 O at 1.29 Å. O1 has 1 C at 1.29 Å and 3 Ba (1 at 2.71 and 2 at 2.85 Å). O2 has 1 C at 1.29 Å and 3 Ba (1 at 2.73, 1 at 2.79 and 1 at 2.82 Å). The shortest Ba–C distance is 3.19 Å.", "Formation energy: −2.359 eV per atom, from bcc Ba (space group Im-3m), graphite (space group P6_3/mmc) and O₂ molecules.", "Magnetism: no moments survive from a start with parallel spins.", "Band gap (PBEsol): 4.42 eV, direct, at Γ."]}, "run_times": {"this_calculation": ["PBEsol single point, 2 runs (20 atoms): 7 s (36 k-points, spin-polarised) and 14 s (120 k-points) on 4 vCPUs (AMD EPYC).", "PBEsol relaxation (20 atoms, 36 k-points, 7 steps): 14 s on 4 vCPUs (AMD EPYC).", "PBEsol single point with band energies (20 atoms, 36 k-points, bands at 72 k-points): 5 s on 16 vCPUs (AMD EPYC).", "PBEsol single point with band energies (20 atoms, 36 k-points, bands at 4 k-points): 9 s on 4 vCPUs (AMD EPYC).", "Together these used 4.3 vCPU-minutes."]}}